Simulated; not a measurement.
{"formula": "K3Y2RhO6", "space_group": "C2/m", "property": "spin–orbit splittings at the band edges", "method": {"name": "r²SCAN with spin–orbit coupling", "program": "dft", "known_error": "In our tests on 11 semiconductors with no atom heavier than tellurium, r²SCAN's split-off energies were typically 5% under the measured ones (in Carrier and Wei, arXiv:cond-mat/0403409), while its gaps are usually too narrow, and its spin splittings have had only one test against measurement (Sakano et al., arXiv:1205.3005)."}, "notes": ["The bands, and so the gap, were made self-consistent with spin–orbit coupling, with no atom moved.", "The crystal has an inversion, which with time reversal keeps every level twofold, so no band's spins are split.", "Coordinates of k are in the reciprocal axes of the conventional cell.", "The remaining notes are on the crystal's structure and ground state.", "In our tests on compounds of Rh, Ir, Pd, Pt or Au with oxygen or a halogen, the gap in r²SCAN was typically 30 to 50% narrower than HSE06's, which may itself be too wide."], "structure": {"cell": {"a": 5.771, "b": 9.985, "c": 6.436, "beta": 107.24}, "sites": [["K", "2a", 0, 0, 0], ["K", "4g", 0, 0.3386, 0], ["Y", "4h", 0, 0.167, 0.5], ["Rh", "2d", 0, 0.5, 0.5], ["O", "4i", 0.2439, 0, 0.6856], ["O", "8j", 0.2208, 0.3413, 0.6869]], "relaxed_in": "r²SCAN", "starting_structure": "a calculated one from the Alexandria database"}, "values": {"r²SCAN_gap_without_the_coupling_eV": 2.22, "r²SCAN_gap_with_the_coupling_eV": 2.18, "valence_top_at": "zone-boundary point k = (0.5, 0.5, 0)", "conduction_bottom_at": "near k = (0.51, 0.01, −0.49)", "valence_spin_splitting_meV": 0, "valence_spin_splitting_coefficient_α_eV_Å": 0, "conduction_spin_splitting_meV": 0, "conduction_spin_splitting_coefficient_α_eV_Å": 0}, "ground_state": {"method": "r²SCAN", "program": "dft", "energy_above_hull_meV_per_atom": 60, "magnetic_order": "none"}, "notes_on_the_results": {"notes": ["Without the coupling, neither edge is a threefold level that lies clear of the other bands, so no split-off energy is given."]}, "run_times": {"this_property": ["r²SCAN+SOC single point with band energies (12 atoms, 60 k-points, with a search for the band edges over many further k-points): 21 s on 16 vCPUs (Intel Xeon)."]}}